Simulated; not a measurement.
{"fragment": "Al(N(CH3)2)3F", "formula": "AlC6H18N3F", "face": "D0₂₃-ZrAl₃(110)", "about": "Part of a network of reactions for the thermal atomic layer deposition of ZrAl3 on itself. The slab was cut from the crystal at rev-vdW-DF2's lattice (a = 4.007, c = 17.296 Å), and is 8.6 Å thick, with its lowest 57% of atoms held and Al outermost. In rev-vdW-DF2 it had the lowest surface energy of 26 endings of 5 low-index faces that aren't polar, each in its smallest cell, at chemical potentials midway between those of the film's equilibria with its two neighbouring solids. In rev-vdW-DF2's tests of this slab with Cl, CO and an adatom, a finer k-mesh than the energies' moved an energy of adsorption by up to 0.03 eV (1.9%), a wider cell (where the site was the same) by 0.01 eV (0.7%), and more held layers by 0.05 eV (3.6%), where the percentages are of those energies' mean size. The film is taken to be this form of the crystal, though it may grow in another, or be amorphous.", "method": "Plane-wave PAW DFT. rev-vdW-DF2 made the structures and vibrations, from starts that learned potentials proposed, and r²SCAN+rVV10, optB88-vdW and RPBE are single points on those structures. optB88-vdW is close kin to rev-vdW-DF2, so their agreement shows little, and RPBE has no dispersion, so it binds large fragments too weakly. A star marks what is adsorbed. Each fragment is alone in its cell on a clean face, where a film that grows is crowded and rough. Energies are electronic, with no zero-point energy unless they say so. The slab is Al110Zr30, with its lowest 80 atoms held, in a cell of 2.45 nm² by 27.5 Å, with a dipole correction. Its k-mesh is 2×2 shifted for structures and 2×2 shifted for energies, which are extrapolated from a Gaussian smearing of 0.2 eV. Each energy had a search for lower electronic states. rev-vdW-DF2's also tested for a magnet, and the other methods have spin only where it found one. Free molecules and solids were relaxed in rev-vdW-DF2 too, in cells and meshes of their own, and each method has one cutoff for them and the slab. Atoms count as bonded within 1.22 times the sum of their covalent radii plus 0.1 Å, and hollows of different stacking aren't told apart. Wavenumbers are with the slab held still, so by the reduced mass the stretch of a bond to one of its atoms is too low, by up to about half where that atom is much the lighter.", "search": "The learned potential PET-MAD relaxed 112 starts, which were made by docking it at random sites. It then tried 96 changes to the lowest. Another learned potential relaxed 144 more starts. DFT relaxed 4 of the proposed structures.", "known_errors": ["Against 9 binding energies of H, O and small molecules on Ru, Rh and Ir, derived from measurements, the mean absolute error was 0.33 eV (29% of the mean size) in rev-vdW-DF2, 0.49 (43%) in r²SCAN+rVV10, 0.33 (29%) in optB88-vdW and 0.29 (25%) in RPBE. In rev-vdW-DF2, all of them were too strong. RPBE's error is mostly that of NH₃ and two alkanes, which it binds too weakly or not at all. In rev-vdW-DF2, 7 differences between them of over 0.2 eV (0.61 on average) were 25% off, and 100% had the right sign. So rev-vdW-DF2 missed our pass mark (0.2 eV and 25%, with differences under 50% off and 85% right in sign). Trends between faces are barely tested. No measured case had a halogen, a precursor or a large ligand, or was on Mo or a compound.", "In all 26 whole reactions that were checked against tabulated enthalpies (of metal halides, carbonyls and RuO₄), all four methods put the way from the gaseous precursor to the film too far uphill, by a mean 1.6 to 1.9 eV a molecule (47% to 57% of the mean size). Their spread doesn't show this error, and how it's shared among the steps is unknown.", "A random 75 early fragments were searched again, about three times as hard and from another seed. In rev-vdW-DF2 that found a state over 0.1 eV lower (3% of a mean formation energy) in 6 of them, by at most 0.8 eV. The larger ones among them had had about 50 to 65 starts on PET-MAD, where later ones have 112."], "first_starts_that_became_something_else_on_PET-MAD": {"Al(N(CH3)2)3* + F*": 5}, "formation_energy_eV": {"reaction": "Al(solid) + 6 CH4(g) + 3 NH3(g) + HF(g) → Al(N(CH3)2)3F* + 8 H2(g)", "rev-vdW-DF2": 0.39, "r²SCAN+rVV10": 0.85, "optB88-vdW": -0.15, "RPBE": 4.04, "range": "4.19 eV, 309% of their mean size (1.00 eV without RPBE)", "signs": "differ"}, "in_rev-vdW-DF2": {"bonded": "Al to 1 Al; N to 1 Al (×3)", "bonds_to_the_slab_Å": {"Al1–Al(s)": [3.02], "N6–Al(s)": [2.04], "N15–Al(s)": [2.02], "N24–Al(s)": [2.07]}, "own_bonds_Å": {"Al1–N6": 1.99, "C2–N6": 1.49, "N6–C7": 1.49, "Al1–N15": 1.95, "C11–N15": 1.49, "N15–C16": 1.48, "Al1–N24": 2.04, "C20–N24": 1.5, "N24–C25": 1.5, "Al1–F29": 1.71}, "bader_charge_e": -1.17, "bader_charges_e": {"Al1": 2.39, "C2": 0.27, "N6": -1.48, "C7": 0.28, "C11": 0.28, "N15": -1.51, "C16": 0.27, "C20": 0.27, "N24": -1.45, "C25": 0.26, "F29": -0.87}, "work_function_eV": {"clean": 4.21, "with_it": 3.85}, "largest_move_of_a_slab_atom_Å": 0.38, "poses_and_their_eV_above_it_on_the_structures_mesh": [["Al to 1 Al; N to 1 Al (×3)", 0.0], ["Al to 1 Al; N to 1 Al (×3)", 0.02], ["N to 1 Al (×2)", 0.04]], "structure_Å": "Al1 0.00 0.00 2.35; C2 -2.49 1.30 2.40; H3 -2.86 0.57 1.66; H4 -2.59 0.88 3.41; H5 -3.14 2.19 2.33; N6 -1.08 1.66 2.12; C7 -0.75 2.73 3.10; H8 -1.53 3.51 3.05; H9 0.21 3.21 2.85; H10 -0.70 2.33 4.13; C11 2.34 1.71 2.78; H12 3.44 1.78 2.67; H13 2.09 1.66 3.85; H14 1.93 2.62 2.33; N15 1.86 0.50 2.05; C16 2.72 -0.62 2.49; H17 2.55 -0.86 3.55; H18 3.79 -0.35 2.37; H19 2.54 -1.51 1.87; C20 0.36 -2.88 2.80; H21 -0.09 -3.89 2.78; H22 1.37 -2.97 2.38; H23 0.43 -2.54 3.84; N24 -0.49 -1.95 1.99; C25 -1.86 -2.13 2.53; H26 -1.89 -1.88 3.61; H27 -2.59 -1.49 2.01; H28 -2.20 -3.18 2.40; F29 -0.08 -0.12 4.04; Al(s) 1.78 0.89 0.07; Al(s) -0.75 2.28 0.20; Al(s) -0.45 -2.51 -0.01"}, "run_times": ["a search for a fragment's poses with the learned potential PET-MAD (169 atoms): 1,620 s on 16 vCPUs (AMD EPYC).", "relaxations with a learned potential, and not DFT (169 atoms): 17 s on one shared H100.", "rev-vdW-DF2 relaxation of a slab, 5 runs (140 to 169 atoms): 65 to 1,017 s each on 16 vCPUs (AMD EPYC, Intel Xeon).", "rev-vdW-DF2 single point on a slab, with a search for lower electronic states, 4 runs (140 to 169 atoms): 54 to 1,112 s each on 16 vCPUs (AMD EPYC, Intel Xeon).", "r²SCAN+rVV10 single point on a slab, with a search for lower electronic states, 2 runs (140 to 169 atoms): 160 to 318 s each on 16 vCPUs (AMD EPYC, Intel Xeon).", "optB88-vdW single point on a slab, with a search for lower electronic states, 2 runs (140 to 169 atoms): 79 to 87 s each on 16 vCPUs (AMD EPYC, Intel Xeon).", "RPBE single point on a slab, with a search for lower electronic states, 2 runs (140 to 169 atoms): 33 to 108 s each on 16 vCPUs (AMD EPYC, Intel Xeon).", "rev-vdW-DF2 force constants of an adsorbate by finite differences in the DFT code, 5 runs (169 atoms): 1,150 to 1,548 s each on 16 vCPUs (AMD EPYC)."]}